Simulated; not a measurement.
{"formula": "BaAlOsO6", "space_group": "P312", "property": "electric field gradients and quadrupole couplings", "method": {"name": "r²SCAN", "program": "dft", "known_error": "These runs use the DFT code's usual PAW data, as the ground state did."}, "notes": ["The gradients are for atoms at rest. Vzz is the tensor's principal value of largest size. A coupling is the size of eQVzz/h, for the isotope's tabulated quadrupole moment Q (Stone, IAEA, INDC(NDS)-0833, 2021).", "Spin–orbit coupling is left out, which can move the gradients at and beside Os. In our tests it moved some heavy elements' by next to nothing, and Bi's in Bi₂Se₃ by over half.", "We haven't compared a gradient at Os with measurement, so the known error doesn't cover it.", "The gradients are those of the magnetic state, whose order, uneven filling of the orbitals or slight distortion can give a site a gradient or an asymmetry that the structure's symmetry forbids. Where it makes a site's atoms differ, the largest is given. An NQR line leaves out the hyperfine field of that order, which would split it.", "The gradient at Os depends on how its open d shell is filled, which spin–orbit coupling, left out here, can change. In our tests on four salts of Fe with nearly degenerate d orbitals, the splittings were mostly 1.6 to 3 times too large.", "The remaining notes are on the crystal's structure and ground state.", "With spin–orbit coupling a gap in r²SCAN is usually too narrow, so it needn't be nearer the real one than the gap without.", "The magnetic orders were compared without spin–orbit coupling, which is strong on Os, and can change which is lowest.", "r²SCAN can choose the wrong magnetic order, or give one to a crystal that really has none."], "caution": "Some of these results are doubtful; see the notes after them.", "values": {"sites": {"Ba": {"Vzz_1e21_V_per_m2": -4.3, "asymmetry": 0.03, "isotope": "137Ba", "quadrupole_coupling_size_MHz": 24.6, "highest_NQR_line_MHz": 12.3}, "Al": {"Vzz_1e21_V_per_m2": -0.26, "asymmetry": 0.18, "isotope": "27Al", "quadrupole_coupling_size_MHz": 0.932, "highest_NQR_line_MHz": 0.278}, "Os": {"Vzz_1e21_V_per_m2": -42.8, "asymmetry": 0.04, "Vzz_axis": "along c", "isotope": "189Os", "quadrupole_coupling_size_MHz": 890, "highest_NQR_line_MHz": 445}, "O": {"Vzz_1e21_V_per_m2": 6.86, "asymmetry": 0.8, "isotope": "17O", "quadrupole_coupling_size_MHz": 4.25, "highest_NQR_line_MHz": 1.16}}}, "structure": {"cell": {"a": 5.092, "c": 5.672}, "sites": [["Ba", "1a", 0, 0, 0], ["Al", "1d", "1/3", "2/3", 0.5], ["Os", "1f", "2/3", "1/3", 0.5], ["O", "6l", 0.4049, 0.0021, 0.69]], "relaxed_in": "r²SCAN", "starting_structure": "a calculated one from the Alexandria database"}, "ground_state": {"method": "r²SCAN", "program": "dft", "energy_above_hull_meV_per_atom": 21, "magnetic_order": "antiferromagnetic"}, "notes_on_the_results": {"notes": ["By Löwdin's projections in the DFT code, Os's d orbitals hold 5.45 electrons, and dxy + dx²−y² − (dxz + dyz)/2 − dz² is −0.29, with z along the axis of Vzz. These counts move charge from anions to cations, so they compare only between sites with like neighbours, and to about 0.03 electron. A positive imbalance makes Vzz more positive, but uneven p orbitals, which aren't counted, often outweigh it.", "Where the asymmetry is near 1, Vzz's sign and axis say little.", "The remaining notes are on the crystal's structure and ground state.", "Without a U, the gap in r²SCAN of a compound with moments on an open d shell can be several times too narrow."]}, "run_times": {"this_property": ["r²SCAN single point with electric field gradients (18 atoms, 256 k-points, spin-polarised): 71 s on 4 vCPUs (Intel Xeon).", "r²SCAN single point (18 atoms, 256 k-points, spin-polarised): 54 s on 16 vCPUs (Intel Xeon).", "Together these used 19 vCPU-minutes."]}}